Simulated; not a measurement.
{"formula": "KCdClF2", "space_group": "P4/mmm", "property": "band gap", "method": {"name": "HSE06, without phonons or spin–orbit coupling, but for the values that name the coupling", "program": "dft"}, "structure": {"cell": {"a": 4.417, "c": 5.21}, "sites": [["K", "1a", 0, 0, 0], ["Cd", "1d", 0.5, 0.5, 0.5], ["Cl", "1c", 0.5, 0.5, 0], ["F", "2e", 0, 0.5, 0.5]], "relaxed_in": "r²SCAN", "starting_structure": "a calculated one from the Alexandria database"}, "values": {"band_gap_eV": 4.63, "gap_type": "indirect", "valence_top_at": "A", "conduction_bottom_at": "Γ", "least_direct_gap_eV": 5.71, "least_direct_gap_at": "Γ", "band_gap_with_spin_orbit_eV": 4.62}, "ground_state": {"method": "r²SCAN", "program": "dft", "energy_above_hull_meV_per_atom": 77, "band_gap_eV": 3.65, "magnetic_order": "none"}, "notes_on_the_results": {"notes": ["The gap with spin–orbit coupling is HSE06's, less the 0.01 eV that the coupling takes from the gap in r²SCAN on this structure."], "on_the_method": {"known_error": "In our tests on ten ionic halides to which it gave 4 to 6 eV, HSE06 was 1.1 to 2.6 eV narrower than the measured band gap."}}, "run_times": {"this_property": ["HSE06 single point with band energies (5 atoms, 54 k-points, bands at 2 k-points): 12 s on 16 vCPUs (Intel Xeon).", "r²SCAN+SOC single point with band energies (5 atoms, 5×5×5 k-mesh, with a search for the band edges over many further k-points): 7 s on 16 vCPUs (Intel Xeon).", "Together these used 5.1 vCPU-minutes.", "Of these, the runs added for a study of the band edges with spin–orbit coupling (methods run: r²SCAN+SOC) used 1.9 vCPU-minutes.", "A calculation may also rest on runs that weren't added for it."]}}